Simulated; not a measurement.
{"subject": "Diffusion of one Y adatom on bare RuAl(110)", "series": ["Adatoms on bare RuAl(110), in which the adatom changes", "Y adatoms on bare faces of compounds and semiconductors, in which the substrate changes"], "substrate": "The cell has Al₃₂Ru₃₂ and one adatom, in 11.91 × 10.31 Å at 125°, and is 21.8 Å high. The slab was cut from the bulk crystal, with 4 atomic layers. The lowest 2 are held at the bulk's places. Its lattice constants are r²SCAN+rVV10's. In r²SCAN+rVV10 this slab is slightly lower with weak magnetic moments, which may be an artefact of the functional. The clean slab was relaxed in each semilocal method, also from one random shake, which found nothing lower by over 0.02 eV.", "method": {"rev-vdW-DF2": "Plane-wave PAW in the DFT code, with a cutoff of 420 eV (the middle of a smooth one), 3 × 3 k-points centred on Γ, Gaussian smearing of 0.15 eV extrapolated to zero, and a dipole correction. Sites and saddles were run without spin, unless a test of each found a lower magnetic state. Each site and saddle is converged to 0.03 eV/Å on DFT's own forces, and each saddle's DFT curvature along its path is negative or nearly zero, unless a doubt says otherwise. Forces had an SCF tolerance of 1e-6 eV an atom, which is looser than the default. Each energy had the default, and the program's search for lower electronic states. In a magnetic slab that search keeps the order of the slab's moments.", "r²SCAN+rVV10": "Converged in the same way in the same cell, with a cutoff of 450 eV. Its points began at rev-vdW-DF2's, and it had no search of its own for other sites or paths.", "RPBE": "Converged in the same way in the same cell, with a cutoff of 420 eV. Its points began at rev-vdW-DF2's, and it had no search of its own for other sites or paths.", "search": "The learned potential PET-MAD-S v1.6.0 and then PET-OMat-S v1.0.0, corrected to this case's 16 rev-vdW-DF2 points, proposed the structures. From 9 unlike places it found 2 sites and traced 2 paths between sites. Exchange with the surface's atoms isn't covered. Every energy here is DFT's, but which sites a saddle joins, and the stability of each point in other directions, rest on that corrected potential.", "left_out": "The energies have no zero-point or thermal part, and no spin–orbit coupling. The cell is neutral, and the surface has no defects but those named."}, "known_errors": ["Against 87 measured barriers on flat faces, mostly of metals, r²SCAN+rVV10's median error is 26% (0.08 eV), more often too high than too low, which misses our mark of 20%. Between cases that share an adatom or a substrate and differ by over 0.1 eV, it has the right order in 169 of 186 pairs, with a mean error of 47% of the mean difference. The measurements have errors too, and those of different laboratories sometimes differ severalfold. Only 9 of them aren't on metals (Ge(001), Si(001), TiO2(110), graphene), and there the median error is 31% (0.09 eV), or 26% in PBEsol.", "Against 26 measured adsorption energies of metal atoms, nearly all on metals, r²SCAN+rVV10's median error is 26% (0.53 eV; always guessing the measured median gives 15%), and it binds too strongly in 21. That misses our mark of 10%.", "A harder search from other starts, begun on another potential, was made for 19 random cases of this sort (4 slower ones, on the less symmetric faces above all, had not ended, and may do worse). It changed 1 of 18 barriers by over 0.03 eV (+0.12 eV), and 3 more had a value in only one of the searches. Rearranged structures are only met by chance, and it met one over 0.1 eV below the usual search's lowest in 4 of those cases. In one its lowest site was 0.1 eV (3%) lower.", "Thicker or wider slabs of this sort weren't tried with an adatom."], "meanings": "An adsorption energy is from the clean slab and the free atom, and is negative where the atom binds. A barrier for hopping is the highest saddle on the lowest route that was found from the adatom's lowest site to a copy of it, less that site's energy. A structure counts as rearranged, and not as a site, if an atom of the slab has left its place, or if the adatom lies over 2 Å below where it would touch the slab from above (by covalent radii).", "doubts": ["Some of these results are doubtful; see the notes after them."], "energies_eV": {"barrier for hopping, in the easiest direction": {"rev-vdW-DF2": 0.534, "r²SCAN+rVV10": 0.487, "RPBE": 0.494}, "barrier for hopping, in any other direction": {"rev-vdW-DF2": 0.8, "r²SCAN+rVV10": 0.777, "RPBE": 0.706}, "adsorption energy": {"rev-vdW-DF2": -5.687, "r²SCAN+rVV10": -5.827, "RPBE": -5.023}}, "agreement_between_methods": ["The barrier for hopping spans 0.047 eV among these 3 methods, or 9% of their mean size.", "The adsorption energy spans 0.804 eV among these 3 methods, or 15% of their mean size.", "They agree on the sign of each energy that more than one of them gives."], "rates_per_second": {"about": "At 25, 100, 250 and 400 °C, for crossing one copy of that saddle from the site that its barrier counts from, by transition-state theory with no tunnelling or recrossing. Every method takes rev-vdW-DF2's prefactors, which treat the adatom alone, on a held slab, as a quantum harmonic oscillator. The prefactors haven't been checked against measurements, and an error of 0.1 eV in a barrier changes a rate 49-fold at 25 °C and 5.6-fold at 400 °C.", "hopping, in the easiest direction": {"prefactor": "4.0e12, 4.0e12, 4.0e12, 4.0e12 (from vibrations of 2.0, 2.6 and 5.6 THz at the site, and 1.2 and 6.1 THz across the saddle)", "rev-vdW-DF2": "3.8e3, 2.5e5, 2.9e7, 4.0e8", "r²SCAN+rVV10": "2.4e4, 1.1e6, 8.2e7, 9.1e8", "RPBE": "1.8e4, 8.6e5, 7.0e7, 8.1e8", "fastest_over_slowest": "6.2, 4.3, 2.8, 2.2"}, "hopping, in any other direction": {"prefactor": "2.1e12, 2.1e12, 2.1e12, 2.1e12 (from vibrations of 2.0, 2.6 and 5.6 THz at the site, and 2.7 and 5.2 THz across the saddle)", "rev-vdW-DF2": "6.4e-2, 3.3e1, 4.2e4, 2.2e6", "r²SCAN+rVV10": "1.6e-1, 6.8e1, 6.9e4, 3.2e6", "RPBE": "2.5e0, 6.2e2, 3.3e5, 1.1e7", "fastest_over_slowest": "39, 19, 8, 5.1"}}, "routes_in_rev-vdW-DF2": {"barrier for hopping, in the easiest direction": "The route runs along [001]. On the corrected potential the route has 1 move, of 3.0 Å, and advances by (3.0, 0.0) Å.", "barrier for hopping, in any other direction": "The route runs across [001]. On the corrected potential the route has 2 moves, of 2.6 and 2.5 Å, and advances by (0.0, 4.2) Å."}, "sites_and_saddles_in_rev-vdW-DF2": {"lowest site": {"nearest_neighbours_A": "1 Ru at 2.59, 1 Ru at 2.60", "height_over_the_clean_slab's_outermost_atom_A": 2.1, "most_displaced_atom_of_the_slab": "Al, by 0.07 Å", "adatom's_Bader_charge_e": 1.17, "adatom's_Hirshfeld_moment_muB": 0.0, "change_in_the_work_function_eV": -1.21, "atoms_around_the_adatom_A": "Y 0.00 0.00 0.00; Ru -1.52 0.00 -2.10; Ru 1.53 0.00 -2.11; Al 0.01 2.13 -2.17; Al 0.01 -2.14 -2.17; Al -2.96 2.12 -2.07; Al -2.96 -2.12 -2.08; Al 2.98 2.12 -2.07; Al 2.98 -2.12 -2.08; Al 0.01 0.00 -4.23"}, "saddle of the hop in the easiest direction": {"energy_over_the_lowest_site_eV": 0.534, "nearest_neighbours_A": "1 Ru at 2.32", "height_over_the_clean_slab's_outermost_atom_A": 2.17, "most_displaced_atom_of_the_slab": "Ru, by 0.11 Å", "adatom's_Bader_charge_e": 1.17, "adatom's_Hirshfeld_moment_muB": 0.0, "change_in_the_work_function_eV": -1.18, "adatom's_rough_share_of_the_motion_along_the_path": 0.93, "atoms_around_the_adatom_A": "Y 0.00 0.00 0.00; Ru 0.00 0.00 -2.32; Al 1.50 -2.13 -2.18; Al -1.50 -2.13 -2.18; Al 1.50 2.13 -2.18; Al -1.50 2.13 -2.18; Ru 2.97 0.00 -2.14; Ru -2.97 0.00 -2.14"}, "saddle of the hop in another direction": {"energy_over_the_lowest_site_eV": 0.8, "nearest_neighbours_A": "1 Ru at 2.78, 2 Al at 2.82, 1 Ru at 2.83", "height_over_the_clean_slab's_outermost_atom_A": 2.12, "most_displaced_atom_of_the_slab": "Al, by 0.24 Å", "adatom's_Bader_charge_e": 1.21, "adatom's_Hirshfeld_moment_muB": 0.0, "change_in_the_work_function_eV": -1.25, "adatom's_rough_share_of_the_motion_along_the_path": 0.97, "atoms_around_the_adatom_A": "Y 0.00 0.00 0.00; Ru 0.00 1.90 -2.02; Al -1.65 -0.05 -2.29; Al 1.65 -0.05 -2.29; Ru 0.00 -1.99 -2.02; Ru -3.01 2.08 -2.12; Ru 3.02 2.08 -2.12; Ru 0.00 -0.05 -4.25"}}, "clean_surface": {"work_function_eV": {"rev-vdW-DF2": 4.91, "r²SCAN+rVV10": 4.83, "RPBE": 4.59}, "top_layer's_d_band_centre_from_the_Fermi_level_eV": {"rev-vdW-DF2": {"Ru": -0.86}}, "largest_Hirshfeld_moment_of_an_atom_muB": {"rev-vdW-DF2": 0.0, "r²SCAN+rVV10": 0.32, "RPBE": 0.0}}, "free_atom": {"moment_muB": {"rev-vdW-DF2": 1.0, "r²SCAN+rVV10": 1.0, "RPBE": 1.0}}, "notes_on_the_results": {"doubts": ["For the saddle of the hop in another direction, the program warned in r²SCAN+rVV10 that a lower magnetic order may exist.", "For the lowest site and saddle of the hop in the easiest direction, the program warned in r²SCAN+rVV10 that it couldn't confirm the electronic state as the lowest.", "The clean slab is magnetic in r²SCAN+rVV10 (up to 0.32 μB on an atom), but not in rev-vdW-DF2 and RPBE. That magnetism may be an error of the functional, which its values then carry."]}, "run_times": ["r²SCAN+rVV10 relaxation of a clean slab (64 atoms): 1,254 s on 16 vCPUs (AMD EPYC).", "rev-vdW-DF2 relaxation of a clean slab, 2 runs (64 atoms): 90 to 283 s each on 16 vCPUs (AMD EPYC).", "search for sites and paths on the learned potential PET-MAD-S v1.6.0 (65 atoms): 98 s on 8 vCPUs (AMD EPYC).", "rev-vdW-DF2 single points that steer the search in the DFT code, 4 runs (65 atoms): 10 to 17 s each on one H100.", "search for sites and paths on the learned potential PET-OMat-S v1.0.0, corrected to the DFT points so far, 3 runs (65 atoms): 138 to 206 s each on 8 vCPUs (AMD EPYC).", "rev-vdW-DF2 points that settle a minimum, and its search for lower states, in the DFT code, 2 runs (65 atoms): 24 to 28 s each on one H100.", "rev-vdW-DF2 points that settle a saddle, and its search for lower states, in the DFT code, 2 runs (65 atoms): 30 to 57 s each on one H100.", "rev-vdW-DF2 single point of a clean slab, with the search for lower states, in the DFT code (64 atoms): 183 s on 16 vCPUs (AMD EPYC).", "rev-vdW-DF2 states of a free atom in the DFT code (1 atoms): 65 s on 8 vCPUs (Intel Xeon).", "rev-vdW-DF2 single points for the adatom's vibrations in the DFT code, 3 runs (65 atoms): 19 to 27 s each on one H100.", "r²SCAN+rVV10 single point of a clean slab, with the search for lower states, in the DFT code (64 atoms): 363 s on 16 vCPUs (AMD EPYC).", "r²SCAN+rVV10 states of a free atom in the DFT code (1 atoms): 132 s on 8 vCPUs (Intel Xeon).", "r²SCAN+rVV10 points that settle a minimum, and its search for lower states, in the DFT code (65 atoms): 59 s on one H100.", "r²SCAN+rVV10 points that settle a saddle, and its search for lower states, in the DFT code, 2 runs (65 atoms): 38 to 58 s each on one H100.", "RPBE relaxation of a clean slab, 2 runs (64 atoms): 79 to 199 s each on 16 vCPUs (AMD EPYC).", "RPBE single point of a clean slab, with the search for lower states, in the DFT code (64 atoms): 186 s on 16 vCPUs (AMD EPYC).", "RPBE states of a free atom in the DFT code (1 atoms): 20 s on 8 vCPUs (AMD EPYC).", "RPBE points that settle a minimum, and its search for lower states, in the DFT code (65 atoms): 25 s on one H100.", "RPBE points that settle a saddle, and its search for lower states, in the DFT code, 2 runs (65 atoms): 25 s each on one H100."]}